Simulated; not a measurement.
{"formula": "Li3TmSc2Se6", "space_group": "C2/m", "property": "refractive index and optical absorption", "method": {"name": "r²SCAN by independent particles, moved to HSE06's gap, without excitons, local fields, phonons or spin–orbit coupling", "program": "our DFT code", "known_error": "We have no test with 4f electrons held in the core, and in our tests on 54 other crystals with direct gaps over 1.2 eV, it missed the refractive index measured below the gap by 3% on average."}, "notes": ["The 4f electrons of Tm are held in the core, so every transition from or to them is missing, and the real crystal can absorb light below these onsets.", "The onsets share the error of HSE06's gap. In our tests on six semiconductors with 4f electrons in the core, HSE06's gap was narrower than the measured one, mostly an edge of absorption, by 0.35 eV on average and by up to 0.6.", "Coordinates of k are in the reciprocal axes of the conventional cell.", "The remaining notes are on the crystal's structure and ground state.", "Tm is calculated as trivalent, with its 4f electrons held in the core, so their moment and levels are left out. Its PAW file is pslibrary's, regenerated with an added f projector that was set by agreement with VASP.", "Tm's empty 4f level may really lie below the conduction band, and narrow the gap.", "The gap in r²SCAN is typically 20 to 30% too narrow, by our tests."], "caution": "Some of these results are doubtful; see the notes after them.", "structure": {"cell": {"a": 6.769, "b": 11.725, "c": 6.807, "beta": 109.36}, "sites": [["Li", "2a", 0, 0, 0], ["Li", "4g", 0, 0.3327, 0], ["Tm", "2d", 0, 0.5, 0.5], ["Sc", "4h", 0, 0.1667, 0.5], ["Se", "4i", 0.2394, 0, 0.7444], ["Se", "8j", 0.2478, 0.171, 0.2568]], "relaxed_in": "r²SCAN", "starting_structure": "a calculated one from the Alexandria database"}, "values": {"refractive_index_at_long_wavelengths": 2.56, "electronic_permittivity": 6.55, "refractive_index_at_589_nm": 2.78, "refractive_index_at_589_nm_by_polarisation": {"perpendicular to the ab plane": 2.62, "along b": 2.86, "along a": 2.86}, "birefringence_at_long_wavelengths": 0.153, "birefringence_at_589_nm": 0.235, "abbe_number": null, "onset_of_direct_absorption_at_1_per_μm_eV": 3.04, "onset_above_band_gap_eV": 0.88, "onset_of_direct_absorption_at_10_per_μm_eV": 3.16, "direct_absorption_at_589_nm_per_μm": 0, "efficiency_of_an_ideal_solar_cell_0.5_μm_thick_by_direct_absorption_percent": 2.9}, "ground_state": {"method": "r²SCAN", "program": "our DFT code", "energy_above_hull_meV_per_atom": 3, "magnetic_order_without_4f_moments": "none"}, "notes_on_the_results": {"notes": ["Every transition is moved up by 0.56 eV, which makes the least direct gap 2.78 eV, as in HSE06. The band gap in HSE06 is 2.16 eV, and without phonons nothing is absorbed between the two.", "The transition across r²SCAN's least direct gap, at a point near k = (0, 0.75, 0), is forbidden or nearly so: its Kane energy 2|p|²/m is under 0.01 eV. The first transition at that point whose mean Kane energy is 1 eV or more lies 0.92 eV higher.", "The polarisations' onsets lie close together: their spread, from where one reaches 1 per μm to where all do, is 0.06 eV.", "Up to 10 eV, the mean ε₂, smoothed by 0.1 eV, has peaks of 12 at 3.6 eV, 8.9 at 5.4 eV and 8.1 at 7.9 eV.", "The mean index rises by 0.2212 from 656 to 486 nm, for an Abbe number of 8.1, which doesn't count, since with phonons the crystal would absorb some of that light across its indirect gap.", "Sunlight (AM1.5G) offers 11.4 mA/cm² above the band gap of 2.16 eV, of which a film 500 nm thick on a mirror, with no reflection at its front, absorbs 1.8 by direct transitions. With only the radiative loss of a perfect absorber with that gap, a film's efficiency would be 2.9%. With so indirect a gap a real film also absorbs with a phonon's help, as silicon does, and could be far more efficient."]}, "run_times": {"this_property": ["Our DFT code, HSE06 single point with band energies (12 atoms, 36 k-points, bands at 4 k-points): 1.8 min on 16 vCPUs (Intel Xeon).", "Our DFT code, r²SCAN single point with independent-particle optics (12 atoms, 4×4×4 k-mesh, 133 bands, k·p interpolation between the k-points): 2.4 min on 4 vCPUs (Intel Xeon).", "Our DFT code, r²SCAN single point with independent-particle optics (12 atoms, 4×4×4 k-mesh, 1 k-point for the optics, 36 empty bands): 38 s on 4 vCPUs (Intel Xeon).", "Together these used 40 vCPU-minutes."]}}